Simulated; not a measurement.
{"formula": "Ni3(PO4)2", "space_group": "P2_1/c", "property": "electronic permittivity and Born charges", "method": {"name": "HSE06 perturbation theory, with the ions held, on the structure from r²SCAN+U (U = 2.4 eV on Ni), in its magnetic order and averaged over that order's domains", "program": "dft", "known_error": "In our tests of HSE06 on 15 magnetic insulators, beside four in which it gave no value or didn't finish, the electronic permittivity was typically 6% from the measured one, and no crystal's mean error was much over 10%, except in two compounds of Eu, whose values were 20 and 51% too high."}, "notes": ["The indices and the reflectance, at normal incidence, hold well below the gap and above the vibrations, and the polarisability is by Clausius and Mossotti's relation. A single permittivity is a mean over directions, and the single index and the reflectance follow from the mean electronic permittivity. The principal indices are listed lowest first, and the birefringence is their spread.", "Tensors have x along a and y in the plane of a and b, and a Born tensor is that of the atom at its site's listed position, with a row for each direction of the field. An element's sites are numbered in the structure's order.", "The structure's stability wasn't tested in HSE06.", "The remaining notes are on the crystal's structure and ground state.", "In our tests on oxides of divalent Mn or Ni, the gap in r²SCAN with a U was mostly too narrow, by up to 1.8 eV.", "r²SCAN+U can choose the wrong magnetic order, or give one to a crystal that really has none."], "caution": "Some of these results are doubtful; see the notes after them.", "structure": {"cell": {"a": 5.833, "b": 4.705, "c": 10.119, "beta": 91.07}, "sites": [["Ni", "2a", 0, 0, 0], ["Ni", "4e", 0.2575, 0.0133, 0.7261], ["P", "4e", 0.249, 0.578, 0.9052], ["O", "4e", 0.0341, 0.7345, 0.838], ["O", "4e", 0.2325, 0.2452, 0.3986], ["O", "4e", 0.2437, 0.6922, 0.0478], ["O", "4e", 0.4489, 0.7003, 0.8269]], "relaxed_in": "r²SCAN+U (U = 2.4 eV on Ni)", "starting_structure": "a measured one from the Crystallography Open Database"}, "values": {"electronic_permittivity": 3.16, "refractive_index": 1.78, "principal_refractive_indices": [1.719, 1.804, 1.81], "birefringence": 0.09, "reflectance_below_the_gap": 0.078, "electronic_polarisability_Å3_per_formula_unit": 13.9, "electronic_permittivity_tensor": [[3.06, 0, -0.14], [0, 3.28, 0], [-0.14, 0, 3.15]], "born_charges_e": [{"site": "Ni1", "mean": 2.05, "tensor": [[1.74, -0.26, -0.44], [-0.14, 2.64, -0.04], [-0.51, 0.09, 1.76]]}, {"site": "Ni2", "mean": 2.27, "tensor": [[2.27, -0.02, -0.04], [-0.13, 2.08, -0.03], [-0.03, -0.11, 2.45]]}, {"site": "P", "mean": 3.54, "tensor": [[3.34, 0.1, -0.37], [-0.21, 3.81, -0.05], [-0.29, 0.07, 3.47]]}, {"site": "O1", "mean": -1.76, "tensor": [[-1.93, 0.09, -0.2], [0.09, -1.7, 0.08], [-0.16, 0.09, -1.65]]}, {"site": "O2", "mean": -1.7, "tensor": [[-1.14, 0.28, 0.23], [0.26, -2.59, 0.21], [0.22, 0.17, -1.36]]}, {"site": "O3", "mean": -1.68, "tensor": [[-1.24, 0.3, 0.03], [0.31, -1.46, -0.02], [0.07, -0.16, -2.33]]}, {"site": "O4", "mean": -1.7, "tensor": [[-2.18, -0.02, 0.56], [0.16, -1.46, 0.35], [0.45, 0.42, -1.46]]}]}, "ground_state": {"method": "r²SCAN+U", "program": "dft", "energy_above_hull_meV_per_atom": 0, "magnetic_order": "ferrimagnetic", "kind_of_order_is_decided_in_this_method": false}, "notes_on_the_results": {"notes": ["The field's k-mesh was a little too coarse. So HSE06's response is corrected by half of the change that PBEsol+U shows from that mesh to a converged one, since HSE06's electronic permittivity changed by about that share in our tests. Uncorrected, the mean electronic permittivity is 3.16.", "The remaining notes are on the crystal's structure and ground state.", "The magnetic order is undecided, since the lowest states are too close to rank with confidence.", "The gap depends on the order: in r²SCAN+U and on the same k-points, another state, with opposed spins and no net moment, has a gap that is 0.06 eV wider."]}, "run_times": {"this_property": ["HSE06 single point (26 atoms, 12 k-points, spin-polarised): 51 s on 16 vCPUs (AMD EPYC).", "HSE06 DFPT permittivity and Born charges with their ground state (26 atoms, 12 k-points, spin-polarised): 30 min on 16 vCPUs (AMD EPYC).", "PBEsol+U single point (26 atoms, 36 k-points, spin-polarised): 33 s on 4 vCPUs (Intel Xeon 6975P-C).", "PBEsol+U single point (26 atoms, 144 k-points, spin-polarised): 32 s on 16 vCPUs (AMD EPYC).", "PBEsol+U single point with band energies, 3 runs (26 atoms, 144 k-points, spin-polarised): from 36 s (bands at 15 k-points) to 52 s (bands at 94 k-points) on 16 vCPUs (AMD EPYC), summing to 2.2 min.", "PBEsol+U DFPT permittivity and Born charges with their ground state, 2 runs (26 atoms, spin-polarised): 1.8 min (12 k-points) and 5.1 min (36 k-points, 144-point k-mesh for the field's response in a reduced basis) on 16 vCPUs (AMD EPYC).", "Together these used 11 vCPU-hours."]}}